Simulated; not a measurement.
{"formula": "AgSb2F12", "space_group": "P-1", "property": "core-level binding energy in X-ray photoemission", "of": {"line": "Sb 3d5/2"}, "method": {"name": "HSE06 without the valence electrons' spin–orbit coupling, with a core electron taken out of one atom in a supercell of 60 atoms, and the valence electrons relaxed (ΔSCF)", "program": "dft", "known_error": "In our tests without moments, this calculation in HSE06 put 15 measured lines of elements past Ti too low by 0.4 to 2.8 eV, so only differences between one element's crystals should be set against measurements."}, "notes": ["The spins were started in the crystal's antiferromagnetic order.", "Counted from the valence band's top, an energy tells as much of that top as of the atom's charge, and a spectrum that is counted from the Fermi level would lie higher.", "The energies are the calculation's own, with no measured line to set their scale. In the supercell, the DFT code's search for a lower state of the electrons was off. Satellites, vibrations and surfaces are left out.", "The remaining notes are on the crystal's structure and ground state.", "Without a U, the gap in r²SCAN+rVV10 of a compound with moments on an open d shell can be several times too narrow.", "r²SCAN+rVV10 can choose the wrong magnetic order, or give one to a crystal that really has none."], "caution": "The crystal's structure or ground state is in some doubt; see the notes after the results.", "structure": {"cell": {"a": 5.01, "b": 5.343, "c": 8.515, "alpha": 76.81, "beta": 89.74, "gamma": 68.05}, "sites": [["Ag", "1a", 0, 0, 0], ["Sb", "2i", 0.2392, 0.5262, 0.7273], ["F", "2i", 0.1507, 0.2515, 0.2742], ["F", "2i", 0.1736, 0.2762, 0.6274], ["F", "2i", 0.1991, 0.2896, 0.9352], ["F", "2i", 0.3068, 0.7428, 0.8704], ["F", "2i", 0.3091, 0.7527, 0.546], ["F", "2i", 0.3623, 0.6954, 0.2214]], "relaxed_in": "r²SCAN+rVV10", "starting_structure": "a measured one from the Crystallography Open Database"}, "values": {"binding_energy_from_the_valence_band_top_eV": 524.84, "counted_from": "the valence band's top"}, "ground_state": {"method": "r²SCAN+rVV10", "program": "dft", "energy_above_hull_meV_per_atom": 0, "magnetic_order": "antiferromagnetic", "kind_of_order_is_decided_in_this_method": false}, "notes_on_the_results": {"notes": ["The same calculation in plain r²SCAN gives 528.53 eV. Part of that difference is the core's own, and alike in all of the element's crystals.", "The hole leaves the supercell charged. The DFT code adds 0.86 eV for its periodic images, with the electrons' permittivity of 2.3 to 2.8 that it gives in PBEsol+U.", "The remaining notes are on the crystal's structure and ground state.", "Its volume ends 7% smaller than in the measured structure from which it began. The calculation leaves out thermal and zero-point expansion.", "The magnetic order is undecided, since the lowest states are too close to rank with confidence.", "The gap depends on the order: in r²SCAN+rVV10 and on the same k-points, another state, with a net moment of 1.0 μB per formula unit, has a gap that is 0.10 eV narrower."]}, "run_times": {"this_property": ["HSE06 single point (30 atoms, 24 k-points, spin-polarised): 59 s on 16 vCPUs (AMD EPYC).", "PBEsol+U DFPT permittivity and Born charges with their ground state (30 atoms, 80 k-points, further k-points of its own for the field's response, spin-polarised): 2.1 min on 16 vCPUs (AMD EPYC).", "pydefect, image-charge correction: 2 s on 4 vCPUs (AMD EPYC).", "HSE06 ΔSCF core-level binding energy from a ground state and a core-hole run (60 atoms, 12 k-points, spin-polarised): 46 min on 32 vCPUs (AMD EPYC).", "r²SCAN+rVV10 single point (30 atoms, 24 k-points, spin-polarised): 11 s on 16 vCPUs (AMD EPYC).", "r²SCAN single point (30 atoms, 24 k-points, spin-polarised): 13 s on 16 vCPUs (AMD EPYC).", "r²SCAN ΔSCF core-level binding energy from a ground state and a core-hole run (60 atoms, 12 k-points, spin-polarised): 3.0 min on 16 vCPUs (AMD EPYC).", "Together these used 26 vCPU-hours."]}}